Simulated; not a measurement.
{"formula": "K4NpPu3S8", "space_group": "R-3m", "property": "magnetic ground state among collinear orders", "method": {"name": "r²SCAN+rVV10", "program": "dft", "known_error": "On compounds of Ce, Yb and the actinides in our tests, it told rightly whether a magnet has a net moment or is an antiferromagnet in 29 of 41, and gave moments to 30 of 43 that have no magnetic order."}, "notes": ["The moments are spins alone, and a site's is that within a sphere whose radius is about 0.4 of its atom's shortest bond.", "A label such as S1 counts that element's sites, in the structure's order.", "The values with spin–orbit coupling rest on a further run, with no atom moved and the spins started along c. All the others leave it out. A small change in an actinide's spin doesn't show that the coupling matters little.", "A partly filled 5f shell has several states in r²SCAN, and a calculation can end in one that is up to 0.1 eV per atom above the lowest, with another gap and another ranking of the magnetic orders.", "The moments on neptunium and plutonium are the spins alone, without the orbital moment, which opposes the spin and is usually as large or larger. The real moments on neptunium and plutonium, and their order, may be quite different, or they may vanish. With five 5f electrons plutonium's real moment is about 1 μB at most, and with six it is zero, so a larger spin here doesn't mean a larger real moment.", "r²SCAN puts the filled 5f levels of neptunium and plutonium too high and the empty ones too low, so the real gap may be much wider than r²SCAN's."], "caution": "Some of these results are doubtful; see the notes after them.", "values": {"magnetic_order": "ferromagnetic", "kind_of_order_is_decided_in_this_method": false, "net_moment_μB_per_formula_unit": 19.0, "magnetisation_T": 0.52, "site_moments_μB": {"Np": 3.64, "Pu": 4.77, "S1": -0.07, "S2": -0.06}, "with_spin_orbit": {"sizes_of_spin_moments_μB": {"Np": 3.49, "Pu": 4.59}, "net_spin_moment_μB_per_formula_unit": 18.42}, "without_it_on_the_same_k_points": {"sizes_of_spin_moments_μB": {"Np": 3.64, "Pu": 4.77}, "net_spin_moment_μB_per_formula_unit": 19.0}, "list_of_orders": null}, "structure": {"cell": {"a": 8.286, "c": 21.675}, "sites": [["K", "3a", 0, 0, 0], ["K", "9e", 0.5, 0, 0], ["Np", "3b", 0, 0, 0.5], ["Pu", "9d", 0.5, 0, 0.5], ["S", "6c", 0, 0, 0.235], ["S", "18h", 0.1664, 0.8336, 0.569]], "relaxed_in": "r²SCAN+rVV10", "starting_structure": "a calculated one from the Alexandria database"}, "ground_state": {"method": "r²SCAN+rVV10", "program": "dft", "energy_above_hull_meV_per_atom": 0}, "notes_on_the_results": {"notes": ["A run with spin–orbit coupling can settle in several states, so it was started both afresh and from the saved density of a run without the coupling. The start from the density gives the values with the coupling, since it ended 66 meV per Np or Pu atom below the fresh start, which had no gap, or one under 0.05 eV. These starts can't rule out a still lower state. Each run that read the density was on the DFT code, and its time includes a repeat of the run that saved it.", "The magnetic order is undecided, since the lowest states are too close to rank with confidence. One of them has opposed spins and no net moment, and the values are for another.", "This is the lowest state found from ten collinear starts. With the full k-points, and relaxed only where that promised a gain, the best other state lies 0.2 meV per Np or Pu atom higher. In the rougher runs, an opposed order has a gap in r²SCAN+rVV10 that is 0.14 eV wider than parallel spins'.", "The runs that ranked the magnetic orders may have filled the f orbitals differently, so the energies of the first, rougher runs aren't listed."]}}